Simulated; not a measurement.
{"formula": "Ni5O8", "space_group": "C2/m", "property": "band gap and magnetic moments under pressure", "method": {"name": "r²SCAN+U (U = 2.4 eV on Ni), from cells of slightly less and more volume with the shape and atoms relaxed, at 0 K", "program": "dft", "known_error": "In our tests of r²SCAN on nine mostly stiff crystals without moments, the gap's dE/d ln V was on average 1.0 eV from the measured one and its dE/dP 7 meV per GPa, though a soft crystal's error per GPa can be many times that, and those tests say nothing of a magnet's slopes."}, "notes": ["The remaining notes are on the crystal's structure and ground state.", "In our tests on oxides of divalent Mn or Ni, the gap in r²SCAN with a U was mostly too narrow, by up to 1.8 eV.", "r²SCAN+U can choose the wrong magnetic order, or give one to a crystal that really has none."], "caution": "Some of these results are doubtful; see the notes after them.", "values": {"gap_slope_with_pressure_meV_per_GPa": -4.3, "gap_slope_with_log_volume_eV": 0.69, "least_direct_gap_slope_with_log_volume_eV": -0.96, "log_moment_slope_with_log_volume": 0.05, "hydrostatic_bulk_modulus_GPa": 159}, "structure": {"cell": {"a": 9.287, "b": 5.593, "c": 4.774, "beta": 97.24}, "sites": [["Ni", "2a", 0, 0, 0], ["Ni", "4h", 0, 0.252, 0.5], ["Ni", "4i", 0.2908, 0, 0.9367], ["O", "4i", 0.1034, 0, 0.354], ["O", "4i", 0.3897, 0, 0.6069], ["O", "8j", 0.1165, 0.2285, 0.8511]], "relaxed_in": "r²SCAN+U (U = 2.4 eV on Ni)", "starting_structure": "a guess, made by putting other elements into another crystal's structure, and relaxing or resizing it with learned potentials"}, "ground_state": {"method": "r²SCAN+U", "program": "dft", "energy_above_hull_meV_per_atom": 83, "band_gap_eV": 1.15, "magnetic_order": "antiferromagnetic"}, "notes_on_the_results": {"notes": ["With 2% less and more volume (steps of 0.02 in ln V), and the shape and atoms relaxed, in the same magnetic order, the pressure changes by +3.27 and −3.07 GPa, which is a bulk modulus of 159 GPa. Each 1% of volume changes a by 0.62%, b by 0.20% and c by 0.25%, and the angles too.", "The r²SCAN+U gap changes by −15 meV when squeezed and by +13 meV when stretched, so dE/d ln V is 0.69 eV and dE/dP is −4.3 meV per GPa.", "The least direct gap changes by +18 meV when squeezed and by −20 meV when stretched, so its dE/d ln V is −0.96 eV and its dE/dP is 6.0 meV per GPa.", "The integral of the spin density's size, which is 0.31 μB per atom, changes by −0.13% when squeezed and by +0.08% when stretched, so d ln m/d ln V is 0.05.", "A slope of under 1 eV in the volume is within the method's error, so even its sign is unsure."]}, "run_times": {"this_property": ["r²SCAN+U relaxation in a fixed cell, 7 runs (13 atoms, 320 k-points, spin-polarised): from 94 s (1 step) to 5.3 min (6 steps) on 16 vCPUs, summing to 22 min.", "r²SCAN+U single point with band energies, 3 runs (13 atoms, 320 k-points, spin-polarised): from 72 s (bands at 80 k-points) to 98 s (bands at 70 k-points) on 16 vCPUs (Intel Xeon), summing to 4.2 min.", "Together these used 7.0 vCPU-hours."]}}